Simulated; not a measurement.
{"material": "amorphous Si₅₄B₂₁Al₁₆Y₉ oxynitride with 47% N", "family": "silicate glasses and oxynitrides", "design": {"base": "Si", "second": "Y", "second_percent": 9, "third": "B", "third_percent": 21, "fourth": "Al", "fourth_percent": 16, "nitrogen": 47}, "nominal_atomic_percent": {"Al": 6.58, "B": 8.63, "N": 27.68, "O": 31.22, "Si": 22.19, "Y": 3.7}, "method": "One cell of this glass, which learned potentials quenched from the melt and DFT then relaxed. One cell's values scatter about the glass's. Springs kept the hot anions from pairing. So fast a quench leaves more disorder than a real glass has, and the composition may really crystallise or unmix. VASP then calculated the cells in r²SCAN+rVV10 at one k-point, without spin. A cell counts as relaxed if no force is over 0.15 eV/Å. A learned potential proposes how the ions follow a strain or a field, and directions in which it slides are pinned. That can leave one cell's modulus a fifth too high. The moduli are Voigt's averages, an upper bound. Neighbours are counted within 1.32 times the cation's usual distance to its three nearest anions, and their means are over the cations. The mean bond length averages each kind of bond's median. The formation energy is from the elements' crystals and molecules, whose runs had their own cutoff and k-meshes, with no correction. The electrons' responses are plain r²SCAN's. The spectrum is of independent electrons on a finer mesh, with the empty bands raised by HSE06's shift. Tauc's line is fitted where α is 30,000 to 200,000 per cm, and no gap is given where it ends well below the cells' lowest transitions. The index is at 633 nm, from ε∞ in a finite field, with that spectrum's dispersion.", "check_against_measurements": {"summary": "Against measurements on dense films and bulk glasses of oxides and oxynitrides, this method's mean error, and its root-mean-square error in a change, were: density 1% low and 5% (45 cases); Young's modulus 18% low and 21% (29 cases); index 1% high and 3% (34 cases); dielectric constant κ 3% low and 37% (76 cases); Tauc gap 13% low and 23% (31 cases, and 1 with no value). Over amorphous materials of all sorts, they were 1% high and 2% for 50 bond lengths, and 1% high and 13% for 53 coordination numbers. No formation energy or thermal conductivity was compared.", "properties": {"density": {"bar": "met", "least_change_taken_as_resolved": "12%"}, "Young's modulus": {"bar": "missed, with an error in a change of 21% (23% among films), against a bar of 11% and 64% for predicting no change", "least_change_taken_as_resolved": "26%"}, "refractive index": {"bar": "missed, with an error in a change of 4.1% among films, against a bar of 3.5% and 19% for predicting no change", "least_change_taken_as_resolved": "7%"}, "dielectric constant κ": {"bar": "missed, with an error in a change of 37% (45% among films), against a bar of 15% and 90% for predicting no change", "least_change_taken_as_resolved": "45%"}, "Tauc gap": {"bar": "missed, with an error in a change of 23%, against a bar of 9% and 39% for predicting no change", "least_change_taken_as_resolved": "26%"}, "mean bond length": {"bar": "missed, with an error in a change of 2.7% among films, against a bar of 2% and 22% for predicting no change", "least_change_taken_as_resolved": "4%"}, "mean coordination number": {"bar": "missed, with an error in a change of 13% (15% among films), against a bar of 10% and 69% for predicting no change", "least_change_taken_as_resolved": "17%"}}}, "caution": "Some of these results are doubtful; see the notes after them.", "atoms_in_the_cell": {"Al": 6, "B": 9, "N": 28, "O": 31, "Si": 23, "Y": 3}, "density_g_per_cm3": 2.841, "youngs_modulus_gpa": 131.5, "mean_coordination": 3.976, "mean_bond_length_angstrom": 1.753, "formation_energy_ev_per_atom": -2.035, "static_dielectric_constant": 6.634, "refractive_index": 1.778, "tauc_gap_ev": 4.58, "bulk_modulus_gpa": 94.417, "shear_modulus_gpa": 51.858, "electronic_dielectric_constant": 3.091, "hse06_gap_between_levels_at_gamma_ev": 4.769, "failures": [], "structure_from_the_learned_potential": {"cubic_cell_side_angstrom": 10.646, "positions_angstrom": {"Al": [[9.114, 3.468, 3.479], [7.603, 5.174, 1.719], [3.824, 3.774, 0.76], [7.198, 8.433, 4.949], [9.954, 9.84, 6.602], [0.07, 9.467, 0.8]], "B": [[7.405, 1.8, 4.414], [1.21, 1.094, 7.295], [2.788, 10.058, 0.105], [5.686, 6.984, 6.481], [10.137, 4.551, 6.011], [9.649, 5.34, 8.116], [7.344, 0.676, 2.058], [4.364, 8.334, 10.278], [1.357, 5.299, 7.413]], "N": [[10.049, 4.822, 4.48], [2.63, 0.838, 0.483], [0.455, 5.123, 8.519], [10.337, 7.606, 4.082], [9.125, 4.458, 6.99], [4.074, 7.904, 1.016], [2.285, 0.842, 3.499], [2.498, 6.194, 7.423], [7.62, 0.294, 0.869], [4.487, 10.594, 4.931], [4.164, 1.795, 8.976], [2.343, 3.498, 10.222], [1.855, 9.127, 0.554], [1.261, 6.795, 1.885], [10.275, 2.79, 9.815], [8.633, 9.508, 5.279], [8.875, 6.358, 8.716], [10.109, 7.809, 0.078], [9.133, 6.07, 2.174], [3.79, 2.69, 2.181], [2.072, 6.408, 4.614], [10.409, 0.911, 7.349], [5.909, 8.371, 6.269], [3.954, 9.665, 9.932], [6.849, 0.971, 3.335], [4.838, 7.053, 9.541], [10.455, 9.94, 2.637], [0.933, 4.577, 6.241]], "O": [[6.677, 2.387, 5.429], [6.478, 6.217, 0.886], [7.782, 6.714, 4.535], [2.136, 1.005, 6.307], [0.454, 9.975, 5.048], [4.601, 6.329, 5.845], [3.188, 8.464, 6.072], [4.266, 4.686, 8.541], [4.364, 10.297, 7.432], [2.351, 6.485, 10.06], [7.509, 4.23, 3.226], [9.691, 2.896, 1.964], [8.078, 8.995, 9.517], [3.739, 2.569, 4.963], [8.767, 2.108, 4.536], [10.619, 4.869, 0.424], [8.055, 4.19, 0.292], [6.283, 0.141, 9.133], [4.542, 0.056, 2.227], [6.258, 9.03, 3.582], [6.538, 6.07, 6.987], [2.155, 8.814, 3.477], [1.552, 1.323, 8.669], [1.975, 3.925, 3.635], [5.355, 3.64, 10.515], [4.661, 4.669, 3.842], [10.087, 8.694, 7.909], [6.47, 3.364, 8.158], [8.507, 1.044, 8.988], [3.937, 5.38, 1.297], [10.38, 0.034, 10.257]], "Si": [[1.238, 4.926, 4.62], [2.648, 1.891, 9.782], [9.352, 7.955, 9.18], [3.287, 1.108, 2.059], [9.494, 3.497, 0.508], [1.32, 7.432, 3.474], [3.461, 6.118, 8.882], [10.378, 6.483, 1.09], [4.549, 9.38, 6.142], [9.813, 9.262, 4.104], [7.687, 10.535, 9.891], [10.209, 1.156, 9.143], [0.82, 4.096, 9.794], [4.906, 6.482, 0.713], [1.255, 10.18, 3.549], [4.723, 0.152, 8.886], [9.227, 6.352, 3.841], [5.064, 3.261, 8.973], [2.369, 7.527, 0.752], [5.481, 10.427, 3.523], [3.156, 1.068, 5.007], [3.59, 3.524, 3.624], [3.048, 6.863, 5.941]], "Y": [[6.29, 4.688, 5.108], [8.219, 2.364, 7.101], [6.86, 5.557, 9.098]]}}, "structure_relaxed_by_dft": {"cubic_cell_side_angstrom": 10.638, "positions_angstrom": {"Al": [[9.111, 3.441, 3.477], [7.587, 5.154, 1.716], [3.835, 3.772, 0.77], [7.192, 8.425, 4.947], [9.953, 9.833, 6.594], [0.063, 9.472, 0.808]], "B": [[7.374, 1.791, 4.41], [1.219, 1.091, 7.286], [2.778, 10.058, 0.109], [5.687, 6.988, 6.477], [10.132, 4.534, 6.01], [9.645, 5.338, 8.112], [7.349, 0.684, 2.055], [4.359, 8.343, 10.26], [1.368, 5.28, 7.407]], "N": [[10.038, 4.813, 4.47], [2.618, 0.843, 0.486], [0.468, 5.126, 8.513], [10.328, 7.597, 4.072], [9.113, 4.457, 6.981], [4.065, 7.901, 1.003], [2.28, 0.857, 3.502], [2.511, 6.172, 7.414], [7.633, 0.296, 0.866], [4.486, 10.585, 4.915], [4.162, 1.794, 8.974], [2.351, 3.505, 10.224], [1.847, 9.125, 0.551], [1.264, 6.793, 1.888], [10.276, 2.796, 9.803], [8.627, 9.504, 5.275], [8.874, 6.351, 8.718], [10.108, 7.807, 0.081], [9.116, 6.067, 2.166], [3.807, 2.685, 2.188], [2.065, 6.404, 4.62], [10.416, 0.9, 7.348], [5.905, 8.372, 6.27], [3.939, 9.67, 9.917], [6.828, 0.971, 3.328], [4.838, 7.06, 9.521], [10.447, 9.938, 2.641], [0.937, 4.554, 6.237]], "O": [[6.646, 2.379, 5.429], [6.464, 6.203, 0.885], [7.772, 6.708, 4.532], [2.15, 1.0, 6.305], [0.454, 9.969, 5.053], [4.604, 6.327, 5.833], [3.184, 8.458, 6.085], [4.276, 4.683, 8.55], [4.363, 10.311, 7.416], [2.353, 6.48, 10.053], [7.509, 4.216, 3.227], [9.686, 2.879, 1.957], [8.074, 8.984, 9.507], [3.737, 2.58, 4.968], [8.745, 2.103, 4.55], [10.608, 4.871, 0.429], [8.045, 4.18, 0.284], [6.281, 0.129, 9.115], [4.526, 0.044, 2.215], [6.251, 9.009, 3.571], [6.533, 6.064, 6.987], [2.153, 8.816, 3.48], [1.56, 1.333, 8.663], [1.978, 3.924, 3.626], [5.361, 3.629, 10.52], [4.657, 4.684, 3.84], [10.086, 8.682, 7.897], [6.47, 3.36, 8.154], [8.501, 1.038, 8.97], [3.932, 5.376, 1.306], [10.372, 0.04, 10.252]], "Si": [[1.238, 4.915, 4.62], [2.645, 1.896, 9.78], [9.354, 7.946, 9.175], [3.28, 1.11, 2.056], [9.485, 3.488, 0.503], [1.325, 7.427, 3.478], [3.467, 6.116, 8.874], [10.369, 6.487, 1.096], [4.544, 9.38, 6.135], [9.806, 9.254, 4.102], [7.682, 10.524, 9.881], [10.206, 1.162, 9.139], [0.833, 4.111, 9.794], [4.894, 6.479, 0.713], [1.253, 10.186, 3.551], [4.718, 0.153, 8.878], [9.216, 6.343, 3.834], [5.068, 3.251, 8.977], [2.365, 7.526, 0.751], [5.475, 10.41, 3.507], [3.161, 1.074, 5.007], [3.597, 3.528, 3.622], [3.05, 6.855, 5.938]], "Y": [[6.283, 4.686, 5.116], [8.191, 2.363, 7.085], [6.85, 5.557, 9.086]]}}, "notes_on_the_results": {"known_limit": "Over the 6 cells of amorphous Si₅₄B₂₁Al₁₆Y₉ oxynitride with 47% N, 7 of the 52 B atoms have only two neighbours. The learned potential's fast quench often leaves such atoms, so boron's coordination here, and the properties that depend on it, needn't be a real glass's."}, "run_times": ["melt and quench on the learned potential PET-MAD-S 1.6 (with VASP's single points, to correct its pressure), 6 runs (100 to 102 atoms): 5,002 to 6,083 s each on 4 vCPUs (AMD EPYC, Intel Xeon).", "r²SCAN+rVV10 relaxation in VASP, 6 runs (100 to 102 atoms): 202 to 717 s each on 16 vCPUs (AMD EPYC, Intel Xeon).", "r²SCAN response to a field in VASP, 4 runs (100 to 102 atoms): 658 to 1,582 s each on 16 vCPUs (AMD EPYC, Intel Xeon).", "r²SCAN+rVV10 force constants in VASP, 4 runs (100 to 102 atoms): 645 to 818 s each on 16 vCPUs (AMD EPYC, Intel Xeon).", "r²SCAN+rVV10 elastic constants in VASP, 6 runs (100 to 102 atoms): 588 to 1,280 s each on 16 vCPUs (AMD EPYC, Intel Xeon).", "HSE06 levels in VASP, 4 runs (100 to 102 atoms): 114 to 254 s each on 16 vCPUs (AMD EPYC, Intel Xeon).", "r²SCAN optical spectrum in VASP, 4 runs (100 to 102 atoms): 377 to 656 s each on 16 vCPUs (AMD EPYC, Intel Xeon)."]}